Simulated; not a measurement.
{"formula": "Ni5Zn2GaB2", "space_group": "P4/mbm", "property": "relaxed structure and formation energy", "method": {"name": "r²SCAN", "program": "dft", "known_error": "On alloys and other crystals with few anions or none in our tests, it missed measured formation enthalpies by 0.05 eV per atom and volumes by 1.5% on average. Its competing phases and elements may have used any of our builds. Put on one zero, their energies agreed within 0.13 meV per atom in nine of ten, but about one magnetic run in fifty ended in another state."}, "notes": ["A learned potential took the relaxation's first steps, and DFT finished it. No distortion of lower symmetry was looked for, except any that an order of spins or orbitals brings, so the crystal may be unstable against one.", "The hull is built from a list of measured and predicted phases of these elements, in the same method. Most of those were relaxed by a learned potential and then loosely by DFT, which in a few left the potential's cell as it was.", "In our tests the cohesive energies of 22 transition metals missed by 0.4 eV per atom on average, and a compound carries its elements' errors in proportion.", "The states at the Fermi level are averaged over about 0.1 eV.", "A label such as Ni1 counts that element's sites, in the structure's order.", "Our list of phases has no other structure of this formula, so none was compared."], "values": {"formation_energy_eV_per_atom": -0.263, "energy_above_hull_meV_per_atom": 50, "cohesive_energy_eV_per_atom": 4.41, "band_gap_eV": 0.0, "states_at_fermi_level_per_eV_per_atom": 0.4, "unenhanced_sommerfeld_coefficient_mJ_per_K2_per_mol_of_atoms": 0.94, "density_g_per_cm3": 8.21, "volume_Å3_per_atom": 10.42, "magnetic_order": "none", "dimensions_of_bonding": 3, "is_polar": false, "nearest_neighbours_Å": {"Ni–B": 2.0, "Zn–B": 2.42, "Ni–Ga": 2.44}, "neighbours": {"Ni1": "4 B at 2.06 Å, 4 Ni at 2.48 Å and 4 Zn at 2.58 Å", "Ni2": "2 B at 2.00 Å (89° apart), 2 Ga at 2.44 Å, 2 Ni at 2.48 and 2.58 Å and 4 Zn (2 at 2.63 and 2 at 2.69 Å)", "Zn": "3 B (1 at 2.42 and 2 at 2.64 Å), 10 Ni (2 at 2.58, 4 at 2.63 and 4 at 2.69 Å) and 2 Zn at 2.80 Å", "Ga": "8 Ni at 2.44 Å and 2 Ga at 2.80 Å", "B": "6 Ni (4 at 2.00 and 2 at 2.06 Å) and 3 Zn (1 at 2.42 and 2 at 2.64 Å)"}, "shortest_distances_of_other_pairs_Å": {"Zn–Ga": 3.17}, "lowest_mixture_of_other_formulas": [{"formula": "Ni3Zn2B", "space_group": "C2/m", "share_of_atoms": 0.364, "formation_energy_eV_per_atom": -0.283, "structure_is_from": "OQMD"}, {"formula": "Ni3ZnB2", "space_group": "C2/m", "share_of_atoms": 0.291, "formation_energy_eV_per_atom": -0.29, "structure_is_from": "the Materials Project"}, {"formula": "Ni3ZnGa3", "space_group": "Ia-3d", "share_of_atoms": 0.212, "formation_energy_eV_per_atom": -0.393, "structure_is_from": "the Materials Project"}, {"formula": "Ni27Ga3B14", "space_group": "P2_1/m", "share_of_atoms": 0.133, "formation_energy_eV_per_atom": -0.314}], "energy_above_that_mixture_meV_per_atom": 50}, "structure": {"cell": {"a": 8.628, "c": 2.8}, "sites": [["Ni", "2c", 0, 0.5, 0.5], ["Ni", "8j", 0.0679, 0.2209, 0.5], ["Zn", "4g", 0.1781, 0.6781, 0], ["Ga", "2a", 0, 0, 0], ["B", "4g", 0.3766, 0.8766, 0]], "relaxed_in": "r²SCAN", "before_relaxation": {"source": "a calculated one from the Alexandria database", "space_group": "P4/mbm", "cell": {"a": 8.747, "c": 2.822}, "sites": [["Ni", "2c", 0, 0.5, 0.5], ["Ni", "8j", 0.0669, 0.2221, 0.5], ["Zn", "4g", 0.1786, 0.6786, 0], ["Ga", "2a", 0, 0, 0], ["B", "4g", 0.377, 0.877, 0]]}}, "notes_on_the_results": {"notes": ["The formation energy is relative to ferromagnetic fcc Ni, hcp Zn, α-Ga and α-rhombohedral B.", "No lower state came from starting with parallel or opposed spins."]}, "run_times": {"relaxation_and_ground_state": ["The learned potential PET-OMat, first guess at the structure, which DFT may not use (20 atoms): 7 s on 4 vCPUs (AMD EPYC).", "r²SCAN single point, 7 runs (20 atoms): from 19 s (40 k-points, spin-polarised) to 34 s (384 k-points) on 4 vCPUs (Intel Xeon), summing to 3.2 min.", "r²SCAN single point, 5 runs (spin-polarised, light settings): from 12 s to 31 s (both of those: 20 atoms, 144 k-points) on 16 vCPUs (Intel Xeon), summing to 99 s.", "r²SCAN relaxation, 2 runs (20 atoms): 17 s (162 k-points, 6 steps) and 17 s (384 k-points, 5 steps) on 16 vCPUs.", "r²SCAN single point with band energies (20 atoms, 224 k-points, bands at 133 k-points): 28 s on 16 vCPUs (Intel Xeon).", "Together these used 56 vCPU-minutes."]}}